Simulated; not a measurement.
{"formula": "Ba3AuZn", "space_group": "P2_1/m", "property": "Bader charges", "method": {"name": "r²SCAN, with Bader's analysis of the density", "program": "our DFT code", "known_error": "In our tests on over 100 crystals, our DFT code's and VASP's mean charges of an element differed by 0.01 e in the median, and by about 0.3 e at most, in perchlorates, where our DFT code's match a calculation with all the electrons."}, "notes": ["Sites are numbered by element in the order of the structure's list, and are given only where an element's atoms differ by 0.05 e or more.", "A Bader charge is not an oxidation state: in a salt it's usually smaller, and in an alloy it also counts how the atoms share the space.", "Our own script averages the atoms' charges, and gives any maximum of the density on a bond between two like atoms of a non-metal or metalloid to those atoms.", "Electrons between the atoms, as in an electride, count as an atom's unless the density has a maximum there.", "The values leave out spin–orbit coupling."], "caution": "The crystal's structure or ground state is in some doubt; see the notes after the results.", "structure": {"cell": {"a": 8.41, "b": 4.431, "c": 11.613, "beta": 102.31}, "sites": [["Ba", "2e", 0.1519, 0.25, 0.2821], ["Ba", "2e", 0.2752, 0.25, 0.9627], ["Ba", "2e", 0.6536, 0.25, 0.3576], ["Au", "2e", 0.592, 0.25, 0.8211], ["Zn", "2e", 0.0248, 0.25, 0.5515]], "relaxed_in": "r²SCAN", "starting_structure": "a calculated one from the Alexandria database"}, "values": {"mean_charges_e": {"Ba": 0.91, "Au": -1.73, "Zn": -1.0}, "charges_of_unlike_sites_e": {"Ba1": 0.95, "Ba2": 0.8, "Ba3": 0.98}, "mean_basin_volumes_Å3": {"Ba": 41.4, "Au": 51.1, "Zn": 36.2}}, "ground_state": {"method": "r²SCAN", "program": "our DFT code", "energy_above_hull_meV_per_atom": 21, "magnetic_order": "none"}, "notes_on_the_results": {"notes": ["The remaining notes are on the crystal's structure and ground state.", "No moments are counted, by the atomic spheres and the net moment, but the run that gives the ground state's energy is spin-polarised, which the real crystal may not be. Its spin density's absolute value adds up to 0.24 μB per atom. Other results here may be for a state without spin."]}, "run_times": {"this_property": ["Our DFT code, r²SCAN single point with Bader charges (10 atoms, 210 k-points, spin-polarised): 13 min on 16 vCPUs (AMD EPYC)."]}}